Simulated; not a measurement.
{"series": "Binding of H₃SiO₄⁻, to give Fe(III) with n × silicate, at a net charge of +3 − n", "what_changes": "the number of ligands, n", "about": "These values are gathered from the members' own records, and the series may have further members that aren't given here. A pair of members is compared in the methods that have both. The methods disagree on it if two put it in opposite orders, each by more than any stated margin, and it's otherwise too close to tell if one is within that margin. Signs are counted likewise. A percentage is null where the mean size is within the margin. Agreement between methods doesn't show that they're right.", "quantities": [{"quantity": "log₁₀ K of binding, with 12 outer waters", "methods_and_checks": ["Single points in def2-TZVPD and SMD water, with any CCSD(T) in a local approximation (DLPNO) and near its basis limit, on B3LYP-D4's structures and vibrations of the lowest forms that a learned potential proposed, at 25 °C. Any CCSD(T) has ωB97M-V's outer waters. All methods share their arrangements, which scatter by about 6 kJ/mol a solute, so small differences between members may be chance. Against 553 binding constants that were measured, or follow from measured constants, ωB97M-V's values with 12 outer waters were 2.5 powers of ten off on average (50% of their mean size), with a mean error of +1.8. The other methods' average misses were: PBE0-D3(BJ) 3.3, r²SCAN-D4 2.9, CCSD(T) 2.5 (on 131). Between like-charged cases that differ only in the ion or the ligand, the 2741 changes were off by 67% of their measured mean size, and 92% of the 1754 of a power of ten or more had the right sign. Within one oxidation state, the 2708 changes were off by 67% of their measured mean size, and 92% of the 1736 of a power of ten or more had the right sign. The check of ωB97M-V, whose marks were 2 powers of ten, 50% and 85%, was missed."], "members": [{"member": "n = 1", "note": "[Fe(H₂O)₆]³⁺ + H₃SiO₄⁻ ⇌ [Fe(H₃SiO₄)(H₂O)₅]²⁺ + H₂O.", "ωB97M-V": 9.0, "PBE0-D3(BJ)": 8.4, "r²SCAN-D4": 8.3}, {"member": "n = 2", "note": "[Fe(H₃SiO₄)(H₂O)₅]²⁺ + H₃SiO₄⁻ ⇌ [Fe(H₃SiO₄)₂(H₂O)₄]⁺ + H₂O.", "ωB97M-V": 5.1, "PBE0-D3(BJ)": 4.6, "r²SCAN-D4": 4.3}], "agreement": {"margin": 0.5, "all methods": {"on_each_member's_sign": {"agree": 2, "disagree": 0}, "on_each_pair's_order": {"agree": 1, "disagree": 0}}, "PBE0-D3(BJ) against ωB97M-V": {"on_each_member's_sign": {"agree": 2, "disagree": 0}, "on_each_pair's_order": {"agree": 1, "disagree": 0}, "mean_difference": -0.55, "mean_absolute_difference_as_percent_of_the_mean_size": 7.8, "mean_absolute_difference_in_changes_between_members_as_percent_of_their_mean_size": 2.6}, "r²SCAN-D4 against ωB97M-V": {"on_each_member's_sign": {"agree": 2, "disagree": 0}, "on_each_pair's_order": {"agree": 1, "disagree": 0}, "mean_difference": -0.75, "mean_absolute_difference_as_percent_of_the_mean_size": 10.6, "mean_absolute_difference_in_changes_between_members_as_percent_of_their_mean_size": 2.6}}}, {"quantity": "log₁₀ K of binding, with no outer waters", "methods_and_checks": ["Single points in def2-TZVPD and SMD water, with any CCSD(T) in a local approximation (DLPNO) and near its basis limit, on B3LYP-D4's structures and vibrations of the lowest forms that a learned potential proposed, at 25 °C. Each species' form was chosen by ωB97M-V, allowing for outer waters, and so needn't be its lowest without them, or in another method. Against 553 binding constants that were measured, or follow from measured constants, ωB97M-V's values with no outer waters were 9.3 powers of ten off on average (185% of their mean size), with a mean error of +9.3. The other methods' average misses were: PBE0-D3(BJ) 10.0, r²SCAN-D4 10.1, LC-ωPBE-D3(BJ) 10.4, CCSD(T) 9.1 (on 188). Between like-charged cases that differ only in the ion or the ligand, the 2741 changes were off by 121% of their measured mean size, and 93% of the 1754 of a power of ten or more had the right sign. Within one oxidation state, the 2708 changes were off by 120% of their measured mean size, and 93% of the 1736 of a power of ten or more had the right sign. The check of ωB97M-V, whose marks were 2 powers of ten, 50% and 85%, was missed."], "members": [{"member": "n = 1", "note": "[Fe(H₂O)₆]³⁺ + H₃SiO₄⁻ ⇌ [Fe(H₃SiO₄)(H₂O)₅]²⁺ + H₂O.", "ωB97M-V": 23.1, "PBE0-D3(BJ)": 24.2, "r²SCAN-D4": 24.9, "LC-ωPBE-D3(BJ)": 23.9}, {"member": "n = 2", "note": "[Fe(H₃SiO₄)(H₂O)₅]²⁺ + H₃SiO₄⁻ ⇌ [Fe(H₃SiO₄)₂(H₂O)₄]⁺ + H₂O.", "ωB97M-V": 17.1, "PBE0-D3(BJ)": 17.8, "r²SCAN-D4": 18.2, "LC-ωPBE-D3(BJ)": 17.7}], "agreement": {"margin": 0.5, "all methods": {"on_each_member's_sign": {"agree": 2, "disagree": 0}, "on_each_pair's_order": {"agree": 1, "disagree": 0}}, "PBE0-D3(BJ) against ωB97M-V": {"on_each_member's_sign": {"agree": 2, "disagree": 0}, "on_each_pair's_order": {"agree": 1, "disagree": 0}, "mean_difference": 0.9, "mean_absolute_difference_as_percent_of_the_mean_size": 4.5, "mean_absolute_difference_in_changes_between_members_as_percent_of_their_mean_size": 6.7}, "r²SCAN-D4 against ωB97M-V": {"on_each_member's_sign": {"agree": 2, "disagree": 0}, "on_each_pair's_order": {"agree": 1, "disagree": 0}, "mean_difference": 1.45, "mean_absolute_difference_as_percent_of_the_mean_size": 7.2, "mean_absolute_difference_in_changes_between_members_as_percent_of_their_mean_size": 11.7}, "LC-ωPBE-D3(BJ) against ωB97M-V": {"on_each_member's_sign": {"agree": 2, "disagree": 0}, "on_each_pair's_order": {"agree": 1, "disagree": 0}, "mean_difference": 0.7, "mean_absolute_difference_as_percent_of_the_mean_size": 3.5, "mean_absolute_difference_in_changes_between_members_as_percent_of_their_mean_size": 3.3}}}, {"quantity": "the product's shortest bond from the centre to that ligand, in Å", "methods_and_checks": ["B3LYP-D4 in C-PCM water, with no outer waters. Each species' form was chosen by ωB97M-V, allowing for outer waters, and so needn't be its lowest without them, or in another method."], "members": [{"member": "n = 1", "note": "In [Fe(H₃SiO₄)(H₂O)₅]²⁺.", "B3LYP-D4": 1.843}, {"member": "n = 2", "note": "In [Fe(H₃SiO₄)₂(H₂O)₄]⁺.", "B3LYP-D4": 1.873}]}]}